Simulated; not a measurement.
{"property": "capture of carriers at a defect's level", "host": "β-Si₃N₄", "formula": "Si3N4", "space_group": "P6_3/m", "defect": "Zn on a site of Si", "symbol": "Zn_Si", "level": "(-1/-2)", "series": ["Capture at the levels of Zn_Si in β-Si₃N₄", "Capture at the (-1/-2) level of Zn_Si in β-Si₃N₄, alone and with a neighbouring defect", "Capture at the (-1/-2) level of defects on a site of Si in β-Si₃N₄", "Capture at the (-1/-2) level of Zn on a cation's site, in several hosts"], "method": "Every value is calculated by DFT, and not measured, in our plane-wave PAW DFT code. Each is under its method's name: the screened hybrid HSE06; DD-r²SCAN, which is r²SCAN with a share of 1/ε∞ = 0.248 of unscreened exact exchange; the middle-range hybrid HISS; or plain r²SCAN, whose gap is too narrow. The cell has 168 sites, on r²SCAN's lattice, with one mean-value k-point and smooth cutoffs centred on 480 eV (HSE06 and HISS) and 510 eV (DD-r²SCAN and r²SCAN). Each charge's start came from a search of many sites, shapes and spins in r²SCAN and HSE06. HSE06 relaxed those starts. To find two states that a downhill path joins, one charge's structure is then given the other charge and relaxed. Each method relaxed both states at those spins, and followed each along the line through the minima, with closed shells kept unpolarised. Lower electronic states were searched for at both minima's structures, and not at the other points. The points take a looser SCF tolerance than the default, which moved a test's energy by under 0.2 meV. Where the carrier leaves its orbital on the defect, the difference of the two curves is extended as a straight line. Levels have Kumagai and Oba's correction (Phys. Rev. B 89, 195205), and count from that method's own band edges. The ions beyond the cell are added, as a second vibration that a point charge displaces, to the relaxation energies, Huang–Rhys factors, light, barriers and cross-sections. Cross-sections follow Alkauskas, Yan and Van de Walle (Phys. Rev. B 90, 075202), on each method's anharmonic curves. All take HSE06's electron–phonon coupling with the bands within 26 meV of the edge, uncorrected for the cell's charge, and a point charge's Sommerfeld factor at HSE06's harmonic mean mass. That analysis is by our own code. There is no spin–orbit coupling, dispersion term, vibrational entropy or narrowing of the gap by vibrations.", "lab_check": {"result": "This kind missed most of the marks that were set before it was compared with measurements. Only its levels passed. The figures are HSE06's, mostly for Si, Ge and GaN, and no gate oxide or silicon nitride was checked.", "levels": "Passed in HSE06 and DD-r²SCAN, and missed in the other two. 55 of 57 were found, and missed by 0.13 eV on average (10% of the gap), and by up to 0.67. DD-r²SCAN's missed by 0.13, HISS's by 0.18 and r²SCAN's by 0.28. Differences within a host missed by 0.14 eV, which is 90% of their mean size, though those over 0.2 eV had the right sign in 93% of pairs. The only three in oxides (Ga₂O₃ and ZnO) were all about 0.4 eV too shallow (34 to 71% of their depth). HSE06's gaps of GaN and AlN are 8% too narrow, and the other hybrids' 5 to 16% too wide. Oxides' gaps may be further off.", "relaxation_energies": "Missed. 20 were too large by 0.17 eV on average (53% of the measured mean), as an offset and not a factor, and the other hybrids' were larger still. In GaN about 0.07 eV of that comes from how the measured ones are defined. Changes within a host were good to 28%, and those over 0.1 eV had the right sign in 96% of pairs. Ten phonon energies were 37% too low, largely as they leave out the ions beyond the cell.", "light": "Missed. All 16 energies were too low, by 0.45 eV on average (17%; DD-r²SCAN's missed by 12% and HISS's by 11%) and by up to 1.3 in ZnO, though changes over 0.2 eV within a host all had the right sign. Ten widths in GaN were within 11% on average, but their order was unreliable.", "cross_sections": "Missed badly. 30 of 44 got a value. The 16 that release under three times their relaxation energy were off by a median factor of 10, and by up to 10⁵. The other 14 were off by a median factor of about 6,000, and by up to 10¹⁰ or more, nearly all too low, as were all 7 at attractive centres.", "barriers": "Missed. The cross-sections' own had a value for only 11, which missed by 0.02 eV on average, or as much as their size. Of the 16 classical barriers on the curves, 8 were under 0.1 eV, and the rest were 0.12 to 2.3 eV. So a high barrier or a small cross-section here doesn't show that the real capture is slow."}, "known_error": "A random sample, of 69 levels of 25 defects, was repeated in HSE06 in a cell about twice as large, at one k-point. In gaps over 2 eV the levels moved by 0.3% of the gap on average, the relaxation energies by 1.5% of their mean and the barriers by 5% of theirs. In narrower gaps those were 1.3%, 7% and 27%, the last mostly in a few cases. Cross-sections typically moved under twofold, but at worst by over 10⁵ (in Ge). By the later, fuller set of those repeats, about one in nine distances between the minima, and one in seven Huang–Rhys factors, moved by 10% or more. Searching 26 crossings in all coordinates changed their barriers by about 20% of their mean, and lowered 5 by over 0.1 eV. In a small cell, VASP's HSE06 repeated 172 sums of the two relaxation energies to 0.3% of their mean in the wider gaps, and to 0.5% in the narrower. In one more it ended in another electronic state, and was 55% higher. A barrier that rests on an extended curve is rough. Searching 47 defects again, with three times the random moves, found a state that was over 0.1 eV lower at 5 of their 154 stable charges (3%), all in oxides.", "definitions": "Q is the mass-weighted distance along the straight line from the higher charge's minimum (x = 0) to the lower's (x = 1). A charge's relaxation energy is its energy at the other's structure above its own minimum. Its phonon energy is from the cell's curvature along Q about that minimum, and its Huang–Rhys factor counts the phonons in its relaxation. A barrier on the curves is the least classical energy at which the two states meet, with the carrier at its band's edge. Tunnelling or a crossing off the line can make a real activation energy far lower, and a repulsive centre's field adds to it. Marcus's is (released − λ)²/4λ, for the mean relaxation energy λ, where the two are within twofold. A capture is inverted if it releases more than the final charge's relaxation energy. Light's energies are vertical ones, between the level and that band's edge. They're given where they lie in the gap and both charges keep the carrier on the defect, and don't show that it glows. A width is at half height, for a Gaussian. It takes one vibration along the line for all those in the cell, and so is narrower than they would give wherever soft and stiff ones both take part. A cross-section is for direct capture by many phonons alone, into one final structure, and is the coefficient over √(3kT/m), with the density-of-states mass. It leaves out capture through excited or hydrogen-like states, other vibrations, Auger capture and light, so a real one can be far larger. The carrier is taken to be in its band, though many oxides trap holes by themselves. A host's atom between the sites, with an empty site beside it, has sometimes just swung aside by about 1 Å, with its bonds whole. A small v is a vacancy.", "band_gap_eV": {"HSE06": 5.77, "DD-r²SCAN": 6.95, "HISS": 6.62, "r²SCAN": 4.99}, "level_above_valence_band_eV": {"HSE06": 1.48, "DD-r²SCAN": 2.08, "HISS": 1.97, "r²SCAN": 1.0}, "distance_between_the_minima_u½Å": {"HSE06": 1.12, "DD-r²SCAN": 1.18, "HISS": 1.22, "r²SCAN": 0.93}, "longest_move_of_an_atom_Å": {"HSE06": 0.09, "DD-r²SCAN": 0.1, "HISS": 0.1, "r²SCAN": 0.08}, "part_of_each_relaxation_energy_from_ions_beyond_the_cell_eV": 0.21, "states": [{"charge": -1, "net_spin_μB": 1, "structure_in_HSE06": "One Zn lies on a 4-fold site of Si, with 4 N at 1.91 to 1.99 Å.", "relaxation_is_a_rough_one_from_an_extended_curve_in": "r²SCAN", "relaxation_energy_eV": {"HSE06": 0.73, "DD-r²SCAN": 0.85, "HISS": 0.91, "r²SCAN": 0.49}, "phonon_energy_meV": {"HSE06": 59, "DD-r²SCAN": 61, "HISS": 62, "r²SCAN": 59}, "Huang_Rhys_factor": {"HSE06": 10.0, "DD-r²SCAN": 12.0, "HISS": 13.0, "r²SCAN": 6.3}}, {"charge": -2, "net_spin_μB": 0, "structure_in_HSE06": "One Zn lies on a 4-fold site of Si, with 4 N at 1.93 to 1.94 Å.", "relaxation_energy_eV": {"HSE06": 0.88, "DD-r²SCAN": 0.97, "HISS": 1.01, "r²SCAN": 0.73}, "phonon_energy_meV": {"HSE06": 69, "DD-r²SCAN": 71, "HISS": 71, "r²SCAN": 73}, "Huang_Rhys_factor": {"HSE06": 11.0, "DD-r²SCAN": 12.0, "HISS": 13.0, "r²SCAN": 8.7}}], "electron_capture": {"reaction": "Zn_Si(-1) + e⁻ → Zn_Si(-2)", "centre": "repulsive", "energy_released_eV": {"HSE06": 4.28, "DD-r²SCAN": 4.87, "HISS": 4.65, "r²SCAN": 3.98}, "barrier_on_the_curves_eV": {"HSE06": "over 2.5", "DD-r²SCAN": "over 2.5", "HISS": "over 2.5", "r²SCAN": "over 2.5"}, "Marcus's_barrier_eV": {"HSE06": "over 2.5", "DD-r²SCAN": "over 2.5", "HISS": "over 2.5", "r²SCAN": "over 2.5"}, "emitted_light_eV": {"HSE06": 3.41, "DD-r²SCAN": 3.9, "HISS": 3.64, "r²SCAN": 3.26}, "its_width_at_0_K_eV": {"HSE06": 0.64, "DD-r²SCAN": 0.66, "HISS": 0.67, "r²SCAN": 0.62}, "absorbed_light_that_frees_the_carrier_eV": {"HSE06": 5.02, "DD-r²SCAN": 5.72, "HISS": 5.56}, "doubts_on_the_cross_section": "In HSE06 the capture releases over three times its relaxation energy, where one vibration gives far too little, and other routes usually take over. The coupling along the line is very weak, as it is where symmetry forbids it, so other vibrations, or a band just past the edge, may carry the capture.", "direct_multiphonon_cross_section_at_300_K_cm²": {"HSE06": "under 1e-24", "DD-r²SCAN": "under 1e-24", "HISS": "under 1e-24", "r²SCAN": "under 1e-24"}, "in_HSE06": {"coupling_eV_per_u½Å": 0.0002, "coupling_taken_at": "Zn_Si(-2)", "Sommerfeld_factor_at_300_K": 0.0019}}, "hole_capture": {"reaction": "Zn_Si(-2) + h⁺ → Zn_Si(-1)", "centre": "attractive", "energy_released_eV": {"HSE06": 1.48, "DD-r²SCAN": 2.08, "HISS": 1.97, "r²SCAN": 1.0}, "barrier_rests_on_an_extended_curve_in": "HSE06, DD-r²SCAN, HISS and r²SCAN", "Marcus's_barrier_eV": {"HSE06": 0.14, "DD-r²SCAN": 0.38, "HISS": 0.27, "r²SCAN": 0.07}, "emitted_light_eV": {"HSE06": 0.75, "DD-r²SCAN": 1.23, "HISS": 1.06}, "its_width_at_0_K_eV": {"HSE06": 0.53, "DD-r²SCAN": 0.59, "HISS": 0.61}, "absorbed_light_that_frees_the_carrier_eV": {"HSE06": 2.36, "DD-r²SCAN": 3.05, "HISS": 2.99, "r²SCAN": 1.73}, "doubts_on_the_cross_section": "A value over 4.2e-14 cm² passes what s-wave scattering allows at 300 K, so it only shows that the capture is very fast.", "direct_multiphonon_cross_section_at_300_K_cm²": {"HSE06": 1.6e-14, "DD-r²SCAN": 3.5e-16, "HISS": 1.9e-15, "r²SCAN": 4.2e-14}, "its_range_among_the_hybrids_in_decades": 1.7, "in_HSE06": {"coupling_eV_per_u½Å": 0.065, "coupling_taken_at": "Zn_Si(-1)", "Sommerfeld_factor_at_300_K": 41.0, "coefficient_at_300_K_cm³_per_s": 1.8e-07, "cross_section_cm²": {"150 K": 2.6e-14, "450 K": 1.4e-14}, "its_activation_energy_near_300_K_eV": -0.01}}, "agreement_between_methods": {"the_level_lies": {"in the gap's lower half": "HSE06, DD-r²SCAN, HISS and r²SCAN"}, "the_lower_barrier_on_the_curves_is": {"the hole's": "HSE06, DD-r²SCAN, HISS and r²SCAN"}, "the_electron's_capture_is": {"inverted": "HSE06, DD-r²SCAN, HISS and r²SCAN"}, "the_hole's_capture_is": {"inverted": "HSE06, DD-r²SCAN, HISS and r²SCAN"}, "range_of_λ_among_the_hybrids_as_percent_of_its_mean": 18}, "atoms_in_HSE06": {"orbital_that_takes_the_carrier": "By Löwdin's projections at x = 0.5 and one k-point, which can make like atoms differ, it has 61% on N4 (mostly p), 7% on N6 (mostly p) and 7% on N7 (mostly p), and 4% on the half of the atoms that is furthest from the defect.", "bonds_and_near_distances_that_change_most_Å_from_-1_to_-2": ["Si2–N4 1.742 → 1.646", "Si1–N4 1.741 → 1.647", "N4–Zn1 1.992 → 1.936", "Si1–N5 1.724 → 1.755", "Si2–N9 1.724 → 1.753", "N8–Si2 1.724 → 1.753"], "columns": "atom | place at x = 0, in Å from the defect's middle | move to x = 1, in Å | moments at x = 0 and 1, in μB | Bader charges likewise", "nearest_atoms": ["Zn1 | 0.00 0.00 0.00 | 0.07 0.04 0.00 | 0.02 0.00 | 1.20 1.20", "N1 | -0.82 0.54 1.63 | 0.00 -0.01 0.01 | 0.01 0.00 | -2.24 -2.26", "N2 | -0.82 0.54 -1.63 | 0.00 -0.01 -0.01 | 0.01 0.00 | -2.24 -2.26", "N3 | 0.33 -1.89 0.00 | -0.03 0.00 0.00 | 0.00 0.00 | -2.26 -2.27", "N4 | 1.85 0.73 0.00 | 0.02 0.01 0.00 | 0.64 0.00 | -1.69 -2.26", "N5 | 0.32 3.10 0.00 | 0.01 0.00 0.00 | 0.00 0.00 | -2.39 -2.39", "Si1 | 1.92 2.47 0.00 | 0.01 -0.08 0.00 | 0.04 0.00 | 3.19 3.19", "Si2 | 3.17 -0.41 0.00 | -0.07 0.05 0.00 | 0.04 0.00 | 3.19 3.19", "N6 | 1.69 0.66 -2.84 | -0.01 0.00 -0.09 | 0.06 0.00 | -2.35 -2.39", "N7 | 1.69 0.67 2.84 | -0.01 0.00 0.09 | 0.06 0.00 | -2.35 -2.39", "N8 | 3.14 -1.34 1.45 | -0.01 0.00 0.00 | 0.01 0.00 | -2.39 -2.40", "N9 | 3.14 -1.34 -1.45 | -0.01 0.00 0.00 | 0.01 0.00 | -2.39 -2.40"]}, "curves_in_HSE06": {"columns": "x | Q in u½Å | the cell's energy in eV above its own minimum, of Zn_Si(-1) | of Zn_Si(-2). Brackets mark a point that the curve leaves out, as one charge's electrons are changing their state there or before it, and a dash one that wasn't obtained.", "points": ["-2.30 | -2.59 | 2.586 | 6.189", "-1.66 | -1.87 | 1.389 | 4.214", "-1.07 | -1.21 | 0.592 | 2.663", "-0.51 | -0.58 | 0.138 | 1.476", "0.00 | 0.00 | 0.000 | 0.670", "0.25 | 0.28 | 0.033 | 0.384", "0.50 | 0.56 | 0.134 | 0.174", "0.75 | 0.84 | 0.299 | 0.044", "1.00 | 1.12 | 0.525 | 0.000", "1.45 | 1.63 | (0.830) | 0.150", "1.89 | 2.12 | – | 0.615", "2.32 | 2.61 | – | 1.416", "2.76 | 3.11 | – | 2.619"]}, "host_crystal": {"primitive_cell_Å": ["0.0000 0.0000 -2.9061", "3.8027 -6.5865 0.0000", "-7.6055 0.0000 0.0000"], "supercell_matrix": [[0, 2, 1], [0, 1, -1], [-4, -1, 0]], "nearest_image_Å": 13.2, "means_over_directions_in_r²SCAN": {"optical_permittivity": 4.02, "static_permittivity": 7.75, "mean_longitudinal_optical_phonon_meV": 130}, "masses_of_one_band_and_valley_in_HSE06": {"electron": {"density_of_states": 0.71, "harmonic_mean": 0.47}, "hole": {"density_of_states": 1.0, "harmonic_mean": 0.96}}}, "run_times": ["HSE06 relaxation and search for lower electronic states in our DFT code, 3 runs (168 atoms): 15 to 22 s each on one H200.", "HSE06 in our DFT code: both charges' relaxations, the points of both curves, and the searches for lower electronic states (168 atoms): 117 s on one H200.", "HSE06 relaxation of the perfect supercell, and band edges in the primitive cell, in our DFT code (168 atoms): 27 s on one H200.", "HSE06 electron–phonon couplings with the band edges in our DFT code (168 atoms): 102 s on one H100.", "DD-r²SCAN in our DFT code: both charges' relaxations, the points of both curves, and the searches for lower electronic states (168 atoms): 142 s on one H200.", "DD-r²SCAN relaxation of the perfect supercell, and band edges in the primitive cell, in our DFT code (168 atoms): 17 s on one H200.", "HISS in our DFT code: both charges' relaxations, the points of both curves, and the searches for lower electronic states (168 atoms): 181 s on one H200.", "HISS relaxation of the perfect supercell, and band edges in the primitive cell, in our DFT code (168 atoms): 37 s on one H200.", "r²SCAN in our DFT code: both charges' relaxations, the points of both curves, and the searches for lower electronic states (168 atoms): 310 s on 32 vCPUs (AMD EPYC).", "r²SCAN relaxation of the perfect supercell, and band edges in the primitive cell, in our DFT code (168 atoms): 12 s on 32 vCPUs (AMD EPYC)."]}